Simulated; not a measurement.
{"formula": "Li2IrO3", "space_group": "C2/m", "property": "the elastic constants, and the bulk, shear and Young's moduli", "method": {"name": "small strains, starting from the crystal as relaxed in vdW-DF3-opt2", "program": "VASP 6.6.1", "run_in": "vdW-DF3-opt2", "as_run": ["VASP strained the relaxed crystal, in vdW-DF3-opt2."], "in_general": "The cell is strained slightly along each independent direction, its atoms are relaxed, and the elastic constants are read from the stresses, in the ground state's own method and magnetic order. The moduli are Hill's means for a dense polycrystal at 0 K. They say how a perfect crystal gives at first, and nothing of when it yields or breaks. Our DFT code, VASP or ABINIT gives the forces and stresses, and our own scripts fit the constants to them. Outside our DFT code they also relax the atoms, and they correct VASP's stress for its cutoff.", "caveats": ["The ground state's runs didn't search the filling of the open d or f shell, so a state of lower energy, perhaps with a gap, may have been missed."]}, "notes": ["VASP strained the relaxed crystal, in vdW-DF3-opt2."], "caution": "Some of these results are doubtful; see the notes after them.", "structure": {"cell": {"a": 5.034, "b": 8.938, "c": 5.103, "beta": 108.96}, "sites": [["Li", "2a", 0, 0, 0], ["Li", "2d", 0, 0.5, 0.5], ["Li", "4g", 0, 0.3407, 0], ["Ir", "4h", 0, 0.169, 0.5], ["O", "4i", 0.2318, 0, 0.7321], ["O", "8j", 0.2496, 0.1697, 0.2584]], "relaxed_in": "vdW-DF3-opt2", "starting_structure": "a calculated one from the Open Quantum Materials Database"}, "values": {"bulk_modulus_in_GPa": null, "shear_modulus_in_GPa": null, "Young's_modulus_in_GPa": null}, "notes_on_the_results": {"notes": ["Stiffness: a strain of about 2% moves atoms by up to 0.14 Å, which gains up to 14 meV per atom, so the crystal is unstable or nearly so, and there are no reliable elastic constants.", "A linear fit to the stresses all the same gives, in GPa, C₁₁ = 140, C₁₂ = 48.1, C₁₃ = 65.5, C₂₂ = 199, C₂₃ = 69.8, C₃₃ = 189, C₄₄ = 47.4, C₅₅ = 49.2, C₆₆ = −118, C₁₅ = 5.0, C₂₅ = −1.7, C₃₅ = 0.7, C₄₆ = −53.5 (atoms relaxed under strains of about 2%, x along a and y in the plane of a and b). By those the crystal would be mechanically unstable. These numbers may be far off, and don't count as results."]}, "run_times": {"this_calculation": ["The learned potential PET-OMat, finite-difference Hessian to precondition DFT's relaxation, 12 runs (12 atoms): 7 to 15 s each on 4 vCPUs, summing to 2.2 min.", "VASP, vdW-DF3-opt2 relaxation in a fixed cell for the elastic constants, 12 runs (12 atoms, 1,584 k-points, spin-polarised): from 26 min (3 steps) to 6.0 h (10 steps) on 16 vCPUs, summing to 31 h.", "VASP, vdW-DF3-opt2 single point for the elastic constants (12 atoms, 1,584 k-points, spin-polarised): 17 min on 16 vCPUs (AMD EPYC).", "Together these used 505 vCPU-hours."]}}